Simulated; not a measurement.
{"formula": "UPd2Ge2", "space_group": "I4/mmm", "property": "electric field gradients and quadrupole couplings", "method": {"name": "r²SCAN", "program": "our DFT code", "known_error": "In our tests on 74 crystals, none a known magnet or with a U, 83 quadrupole couplings lay typically 10% from the measured ones, but small ones can be far off, and in four salts with nearly degenerate d orbitals Fe's Mössbauer splittings were mostly 1.6 to 3 times too large."}, "notes": ["The gradients are for atoms at rest. Vzz is the tensor's principal value of largest size. A coupling is the size of eQVzz/h, for the isotope's tabulated quadrupole moment Q (Stone, IAEA, INDC(NDS)-0833, 2021).", "Spin–orbit coupling is left out, which can move the gradients at and beside U. In our tests it moved some heavy elements' by next to nothing, and Bi's in Bi₂Se₃ by over half.", "The gradient at Pd is what is left of large parts that cancel. In our repeats of gradients over 0.3 × 10²¹ V/m² that passed our other checks, our DFT code's and VASP's sizes differed by over a quarter at 3 of 36 sites of Pd and 12 of 55 of Pt.", "The gradients are those of the magnetic state, whose order, uneven filling of the orbitals or slight distortion can give a site a gradient or an asymmetry that the structure's symmetry forbids. Where it makes a site's atoms differ, the largest is given. An NQR line leaves out the hyperfine field of that order, which would split it.", "The remaining notes are on the crystal's structure and ground state.", "A partly filled 5f shell has several states in r²SCAN, and a calculation can end in one that is up to 0.1 eV per atom above the lowest, with another gap and another ranking of the magnetic orders. In our tests, r²SCAN's volumes for metals with moments on uranium ran from 4% too small to 7% too large.", "DFT can miss strong correlation in the 5f bands of uranium, so the real states at the Fermi level may be quite different.", "r²SCAN can give a metal moments that are too large, or that the real one lacks, and can choose the wrong order."], "caution": "Some of these results are doubtful; see the notes after them.", "values": {"sites": {"U": {"Vzz_1e21_V_per_m2": null}, "Pd": {"Vzz_1e21_V_per_m2": -0.92, "asymmetry": 0.8, "isotope": "105Pd", "quadrupole_coupling_size_MHz": 14.6, "highest_NQR_line_MHz": 4.0}, "Ge": {"Vzz_1e21_V_per_m2": 5.54, "asymmetry": 0.19, "Vzz_axis": "along c (towards a neighbouring Ge)", "isotope": "73Ge", "quadrupole_coupling_size_MHz": 26.2, "highest_NQR_line_MHz": 4.36}}}, "structure": {"cell": {"a": 4.209, "c": 10.454}, "sites": [["U", "2a", 0, 0, 0], ["Pd", "4d", 0, 0.5, 0.25], ["Ge", "4e", 0, 0, 0.3831]], "relaxed_in": "r²SCAN", "starting_structure": "a calculated one from the Materials Project"}, "ground_state": {"method": "r²SCAN", "program": "our DFT code", "energy_above_hull_meV_per_atom": 0, "magnetic_order": "antiferromagnetic"}, "notes_on_the_results": {"notes": ["In 10²¹ V/m², Vzz comes out as +4.74 (asymmetry 0.36) at U. That isn't given as a value, since the f shell may be partly filled, and this calculation can't be relied on for which of its orbitals are filled.", "By Löwdin's projections, Ge's p orbital along the axis of Vzz holds 0.88 electrons, and the two across it 1.03 each on average. These counts move charge from anions to cations, so they compare only between sites with like neighbours, and to about 0.03 electron. In our tests an imbalance of under 0.2 electron followed the gradient poorly.", "At Pd, a coarser mesh of k-points may change the gradient by up to a quarter, or by 0.04 × 10²¹ V/m² where it is small.", "Where the asymmetry is near 1, Vzz's sign and axis say little.", "The remaining notes are on the crystal's structure and ground state.", "The ground state's moments on uranium are the spins alone, without the orbital moments that spin–orbit coupling brings. The real moments on uranium, and their order, may be quite different, and in many such metals they vanish.", "In its magnetic order, a distortion strains the crystal by up to 0.8% and shifts atoms by up to 0.02 Å, which is averaged out in the structure that is given."]}, "run_times": {"this_property": ["Our DFT code, r²SCAN single point with electric field gradients, 2 runs (10 atoms, spin-polarised): 46 s (972 k-points) and 2.0 min (2,304 k-points) on 16 vCPUs (AMD EPYC).", "Our DFT code, r²SCAN single point (10 atoms, 480 k-points, spin-polarised): 35 s on 16 vCPUs (AMD EPYC).", "Together these used 54 vCPU-minutes."]}}